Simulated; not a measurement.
{"title": "On bare β-Ga₂O₃(010), one Ga atom takes 2 tfac", "sort": "removal by an acid", "process": "A model of a step in thermal atomic layer etching. Materials and reagents are varied systematically, so this pair needn't be a known or workable etch.", "surface": "bare β-Ga₂O₃(010). The reacting atom is one of the top Ga atoms, chosen for its low coordination. It starts with 3 O as neighbours.", "notation": "Each energy is that of its equation's right side less the left, so it's negative where energy is released. What isn't in square brackets is a gas. tfac is trifluoroacetylacetonate.", "series": [{"series": "On oxides, a metal atom takes 2 tfac", "what_changes": "the surface", "here": "bare β-Ga₂O₃(010)"}, {"series": "On bare β-Ga₂O₃(010), one Ga atom takes 2 of an anionic ligand", "what_changes": "the ligand", "here": "tfac"}, {"series": "On bare β-Ga₂O₃(010), one Ga atom takes one tfac after another", "what_changes": "their number", "here": 2}], "method": {"slab": "The slab was cut from the bulk crystal, with 6 planes, of which the lowest 2 are held. Its back is bare and relaxed. For this record DFT relaxed all but the 40 held atoms of the slab's 120 (Ga₄₈O₇₂), in a periodic cell of 11.59 by 12.21 Å at 104° (1.37 nm²) that is 27.5 Å high.", "dft": "Plane-wave PAW DFT in our DFT code, with a cutoff of 570 eV (around which the plane waves fade out), the Γ point alone, Gaussian smearing of 0.02 eV and a dipole correction. Each gas is one molecule in a box, at the same cutoff. Structures were converged on r²SCAN+rVV10's own forces, to 0.03 eV/Å unless a doubt says otherwise, by our optimiser, in which a learned potential only chooses the next point. Each energy is then a single point with a search for lower electronic states, magnetic ones included. The values in HSE06-D3(BJ), rev-vdW-DF2, RPBE and ωB97M-V are such single points on r²SCAN+rVV10's structures, and not those methods' own minima or saddles. RPBE has no dispersion term, so can put a state that dispersion binds, as it does a large adsorbed molecule, far too high.", "search": "Each changed surface was searched with the potential PET-MAD-S 1.6, learned from r²SCAN without spin, with D3(BJ) added, in 480 to 528 relaxations from random starts, short hot dynamics, ligands placed anew, hops of anions and hops of protons. Only forms in which every ligand is whole and bonded to the reacting atom, and no other metal atom has moved by over 1.6 Å, were counted. Those counts include a deeper search, from new starts and with more moves of anions, for the surface with 1 tfac on its Ga atom and 1 H on its O atoms and the surface with 2 tfac on its Ga atom and 2 H on its O atoms. Molecules' shapes and spins were searched with the learned potential OrbMol-v2. DFT relaxed the lowest one or few of each, and its own lowest is given. A lower form may exist."}, "known_errors": ["This sort missed our check against whether acetylacetone etches oxide powders continuously, a little or not at all, which tests only an order. Over 9 cases, the energy of an atom's whole removal from one flat face in r²SCAN+rVV10 put 7 of 20 like pairs (35%) in the measured order, where the mark was 75% and chance gives 50%. So these energies alone don't tell which oxides an acid etches. No other acid was tested. Split afterwards, 4 of 6 pairs of one valence were right, but only 3 of the other 14. The likely reason is that these energies lack the entropy of the gas that is used up, and so favour a metal that takes more ligands.", "A search with twice the effort and another seed led DFT to a form of one of the changed surfaces over 0.1 eV lower in 11 of 46 repeated cases (by up to 1.33 eV). Those repeats were made without any deeper search. On halides, slabs with 1.5 to 2.1 times the atoms changed 12 cases' energies by 0.076 eV on average (2.1% of their mean size), and by at most 0.22. VASP, on the same structures and where it found the same total moments, changed 26 cases' energies by 0.035 eV on average (1.3% of their mean size), and by at most 0.18. A finer k-mesh changed 24 cases' energies by 0.007 eV on average (0.2% of their mean size), and by at most 0.08.", "With two or more ligands on the atom, one search alone can miss a far lower form. ", "Molecules and crystals passed our check of the changes between like cases, against measured or tabulated enthalpies, which include the vibrations that these energies lack. r²SCAN+rVV10's mean errors, with their shares of the enthalpies' mean size, were 0.17 eV (5%) for 19 sublimations of halides, 0.10 eV (9%) for 13 gaseous dimers and adducts, 0.31 eV (33%) for 9 gas reactions that each exchange two to four F for Cl (half of it from InF₃ alone) and 0.33 eV (35%) for 4 reactions that form gaseous acetylacetonates. In the first two groups its values mostly lie above the enthalpies. On r²SCAN+rVV10's structures the four shares were 4, 8, 50 and 52% in HSE06-D3(BJ); 11, 10, 39 and 46% in rev-vdW-DF2; 43, 42, 41 and 53% in RPBE; 4, 5, 35 and 24% in ωB97M-V.", "Energies are electronic ones, extrapolated to no smearing, with no zero-point, thermal or entropy terms and no spin–orbit coupling. They hold for this slab and coverage, and the slab's size wasn't varied for this case.", "These are differences between minima. No barrier was calculated, nor any decomposition of the ligands, and each gas is the one written molecule, though some would condense or form larger ones."], "doubts": ["Some of these results are doubtful; see the notes after them."], "values": [{"quantity": "energy to take up the last ligand from its acid", "definition": "[the surface with 1 tfac on its Ga atom and 1 H on its O atoms] + Htfac → [the surface with 2 tfac on its Ga atom and 2 H on its O atoms]", "eV": {"r²SCAN+rVV10": -2.51, "HSE06-D3(BJ)": -2.34, "rev-vdW-DF2": -2.15, "RPBE": -1.23, "ωB97M-V": -2.36}, "agreement": "The 4 methods with dispersion agree on the sign, and span 0.36 eV, or 14% of r²SCAN+rVV10's value. RPBE, without dispersion, has the same sign as r²SCAN+rVV10."}], "notes": ["In the search for the surface with 1 tfac on its Ga atom and 1 H on its O atoms, the learned potential met a form 0.30 eV below its own lowest, in which a ligand broke up or bonded to another atom than a metal's, and which DFT didn't calculate. That form was passed over, so the state may be metastable.", "With 1 tfac, 1 of the surface's own O has changed site. That state's energy includes this, on which the methods can differ much.", "With 2 tfac, 1 of the surface's own O has changed site. That state's energy includes this, on which the methods can differ much.", "With 2 tfac, the Ga atom has moved 3.8 Å from its site, and is already partly removed."], "states": {"about": "All of these are r²SCAN+rVV10's, unless a key names another method. An atom's number is its place in the cell, and a bonded neighbour is any atom within about 1.3 times the sum of the covalent radii. A slab's gap and edges are those of the whole thin slab at its k-points, surface states and underside included, so they aren't the material's own. The dipole is the whole cell's, and is positive where its positive end is on top. Numbers differ from state to state. Positions are those of the reacting atom, its ligands and their bonded neighbours, or of the atoms around a vacancy, with the vacuum along +z.", "each": [{"state": "the starting surface", "formula": "Ga₄₈O₇₂", "bonded_neighbours_Å": {"Ga104": "O111 1.73, O116 1.79, O98 1.83"}, "bonds_that_tie_it_to_the_surface_Å": {"Ga104": [1.73, 1.79, 1.83]}, "bader_charges_e": {"Ga104": 1.85}, "gap_eV": {"r²SCAN+rVV10": 1.92, "HSE06-D3(BJ)": 3.11}, "band_edges_from_the_vacuum_eV": {"r²SCAN+rVV10": {"highest_filled": -6.41, "lowest_empty": -4.48}, "HSE06-D3(BJ)": {"highest_filled": -7.19, "lowest_empty": -4.08}}, "dipole_e_Å": 0.0, "positions_Å": "O98 4.44 11.78 12.22; Ga104 4.29 10.41 13.43; O111 2.68 9.92 13.80; O116 5.84 9.57 13.76"}, {"state": "the surface with 1 tfac on its Ga atom and 1 H on its O atoms", "formula": "Ga₄₈C₅H₅O₇₄F₃", "other_starts_relaxed_by_dft_lie_higher_by_eV": [0.01, 0.01, 0.32, 0.39, 0.5, 0.5], "bonded_neighbours_Å": {"Ga104": "O116 1.76, O98 1.83, O110 1.91, O121 1.99", "H135": "O111 0.97"}, "bonds_that_tie_it_to_the_surface_Å": {"Ga104": [1.76, 1.83, 1.91]}, "ligands'_bonds_to_metal_atoms_Å": ["tfac: O121–Ga102 2.36, O121–Ga104 1.99, O130–Ga108 1.88"], "rise_from_its_starting_place_Å": 0.38, "bader_charges_e": {"Ga104": 1.92, "O121": -1.25, "O130": -1.22, "sum over the ligands": -0.64}, "gap_eV": {"r²SCAN+rVV10": 1.47, "HSE06-D3(BJ)": 2.62}, "dipole_e_Å": 0.79}, {"state": "the surface with 2 tfac on its Ga atom and 2 H on its O atoms", "formula": "Ga₄₈C₁₀H₁₀O₇₆F₆", "other_starts_relaxed_by_dft_lie_higher_by_eV": [0.12, 0.12, 0.52, 0.66, 0.75, 0.76], "bonded_neighbours_Å": {"Ga104": "O116 1.90, O112 1.91, O130 1.95, O135 1.97, O121 1.99, O144 2.17", "H149": "O118 1.04", "H150": "O98 0.98"}, "bonds_that_tie_it_to_the_surface_Å": {"Ga104": [1.9, 1.91]}, "ligands'_bonds_to_metal_atoms_Å": ["tfac: O121–Ga104 1.99, O130–Ga104 1.95", "tfac: O135–Ga104 1.97, O144–Ga102 1.99, O144–Ga104 2.17"], "rise_from_its_starting_place_Å": 1.86, "bader_charges_e": {"Ga104": 2.06, "O121": -1.23, "O130": -1.24, "O135": -1.2, "O144": -1.25, "sum over the ligands": -1.38}, "gap_eV": {"r²SCAN+rVV10": 1.99, "HSE06-D3(BJ)": 3.19}, "band_edges_from_the_vacuum_eV": {"r²SCAN+rVV10": {"highest_filled": -5.67, "lowest_empty": -3.67}, "HSE06-D3(BJ)": {"highest_filled": -6.47, "lowest_empty": -3.29}}, "dipole_e_Å": 0.56, "positions_Å": "O98 4.41 11.83 12.25; Ga102 7.18 13.08 13.71; Ga104 7.58 9.86 15.29; O112 8.81 10.14 13.85; O116 6.28 9.57 13.93; O118 6.01 6.05 13.77; O121 7.81 7.92 15.64; C122 8.77 7.46 16.33; C123 8.67 5.97 16.71; F124 9.73 5.26 16.27; F125 8.67 5.86 18.06; F126 7.56 5.39 16.27; C127 9.86 8.14 16.85; C128 9.93 9.54 16.95; C129 11.10 10.19 17.59; O130 9.03 10.33 16.52; H131 10.62 7.56 17.35; H132 11.79 9.47 18.04; H133 10.76 10.91 18.34; H134 11.61 10.78 16.81; O135 6.27 9.75 16.75; C136 6.14 10.60 17.67; C137 5.45 10.03 18.92; F138 4.26 9.52 18.61; F139 6.21 9.05 19.44; F140 5.27 10.96 19.88; C141 6.53 11.93 17.65; C142 6.97 12.59 16.51; C143 7.24 14.05 16.55; O144 7.10 11.98 15.36; H145 6.41 12.52 18.55; H146 6.38 14.56 16.12; H147 7.37 14.40 17.57; H148 8.12 14.30 15.94; H149 7.02 5.92 13.97; H150 5.36 11.74 12.50"}, {"state": "Htfac", "formula": "C₅H₅O₂F₃", "bonded_neighbours_Å": {"H1": "O11 1.02"}, "bader_charges_e": {"H1": 0.65, "O11": -1.19}}]}, "notes_on_the_results": {"doubts": ["In the surface with 2 tfac on its Ga atom and 2 H on its O atoms the ligands come within 2.6 Å of their periodic images, so its energy is that of a crowded layer."]}, "run_times": ["r²SCAN+rVV10 relaxation in our DFT code, with the learned potential PET-MAD choosing the steps, 15 runs (120 to 150 atoms): 55 to 349 s each on 16 vCPUs (AMD EPYC, Intel Xeon).", "r²SCAN+rVV10 single point in our DFT code, with a search for lower electronic states, 15 runs (120 to 150 atoms): 66 to 265 s each on 16 vCPUs (AMD EPYC, Intel Xeon).", "search for low forms with the learned potential PET-MAD and D3(BJ), 6 runs (122 to 150 atoms): 1,731 to 5,915 s each on 16 vCPUs (AMD EPYC).", "search for low forms with the learned potential PET-MAD and D3(BJ) (120 atoms): 2,287 s on 32 vCPUs (AMD EPYC).", "rev-vdW-DF2 single point in our DFT code, with a search for lower electronic states, 3 runs (120 to 150 atoms): 42 to 117 s each on 16 vCPUs (AMD EPYC, Intel Xeon).", "RPBE single point in our DFT code, with a search for lower electronic states, 3 runs (120 to 150 atoms): 30 to 52 s each on 16 vCPUs (AMD EPYC, Intel Xeon).", "HSE06-D3(BJ) single point in our DFT code, with a search for lower electronic states (120 atoms): 12 s on one H200.", "ωB97M-V single point in our DFT code, with a search for lower electronic states (120 atoms): 27 s on one H200.", "HSE06-D3(BJ) single point in our DFT code, with a search for lower electronic states (135 atoms): 25 s on one H100.", "ωB97M-V single point in our DFT code, with a search for lower electronic states (135 atoms): 47 s on one H100.", "HSE06-D3(BJ) single point in our DFT code, with a search for lower electronic states (150 atoms): 391 s on 16 vCPUs (Intel Xeon).", "ωB97M-V single point in our DFT code, with a search for lower electronic states (150 atoms): 1,906 s on 16 vCPUs (Intel Xeon).", "search for a molecule's low forms with the learned potential OrbMol-v2 (15 atoms): 101 s on 8 vCPUs (AMD EPYC).", "r²SCAN+rVV10 relaxation of a molecule in our DFT code, with the learned potential OrbMol-v2 choosing the steps (15 atoms): 47 s on 16 vCPUs (AMD EPYC).", "r²SCAN+rVV10 single point of a molecule in our DFT code, with a search for lower electronic states (15 atoms): 43 s on 16 vCPUs (AMD EPYC).", "rev-vdW-DF2 single point of a molecule in our DFT code, with a search for lower electronic states (15 atoms): 20 s on 16 vCPUs (AMD EPYC).", "RPBE single point of a molecule in our DFT code, with a search for lower electronic states (15 atoms): 10 s on 16 vCPUs (AMD EPYC).", "HSE06-D3(BJ) single point of a molecule in our DFT code, with a search for lower electronic states (15 atoms): 19 s on one H200.", "ωB97M-V single point of a molecule in our DFT code, with a search for lower electronic states (15 atoms): 22 s on one H200."]}